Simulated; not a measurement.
{"formula": "Ca7SCl12", "space_group": "R-3", "property": "band gap", "method": {"name": "HSE06, without phonons or spin–orbit coupling, but for the values that name the coupling", "program": "dft"}, "notes": ["Coordinates of k are in the reciprocal axes of the conventional cell."], "values": {"band_gap_eV": 6.06, "gap_type": "indirect, but nearly direct", "valence_top_at": "Γ", "conduction_bottom_at": "zone-boundary point k = (0.5, 0.5, 0)", "least_direct_gap_eV": 6.09, "least_direct_gap_at": "zone-boundary point k = (0.5, 0.5, 0)", "band_gap_with_spin_orbit_eV": 6.04}, "structure": {"cell": {"a": 14.154, "c": 9.823}, "sites": [["Ca", "3a", 0, 0, 0], ["Ca", "18f", 0.0398, 0.1816, 0.3314], ["S", "3b", 0, 0, 0.5], ["Cl", "18f", 0.0304, 0.584, 0.1559], ["Cl", "18f", 0.0394, 0.167, 0.8281]], "relaxed_in": "r²SCAN+rVV10", "starting_structure": "a calculated one from the Alexandria database"}, "ground_state": {"method": "r²SCAN+rVV10", "program": "dft", "energy_above_hull_meV_per_atom": 41, "band_gap_eV": 5.18, "magnetic_order": "none"}, "notes_on_the_results": {"notes": ["The gap with spin–orbit coupling is HSE06's, less the 0.02 eV that the coupling takes from the gap in r²SCAN on this structure."], "on_the_method": {"known_error": "In our tests on 19 crystals other than halides to which it gave over 6 eV, HSE06 missed the measured gap, mostly an edge of absorption, by 0.65 eV on average, and was usually too narrow."}}, "run_times": {"this_property": ["HSE06 single point with band energies (20 atoms, 3×3×3 k-mesh, bands at 3 k-points): 33 s on 16 vCPUs (Intel Xeon).", "r²SCAN single point (20 atoms, 3×3×3 k-mesh): 23 s on 4 vCPUs (Intel Xeon).", "r²SCAN single point (20 atoms, 80 k-points): 9 s on 16 vCPUs (Intel Xeon).", "r²SCAN single point with band energies, 2 runs (20 atoms, 3×3×3 k-mesh): 16 s (bands at 47 k-points) and 16 s (bands at 32 k-points) on 16 vCPUs (Intel Xeon).", "r²SCAN+SOC single point with band energies (20 atoms, 3×3×3 k-mesh, with a search for the band edges over many further k-points): 17 s on 16 vCPUs (Intel Xeon).", "Together these used 26 vCPU-minutes.", "Of these, the runs added for a study of the band edges with spin–orbit coupling (methods run: r²SCAN, r²SCAN+SOC) used 17 vCPU-minutes.", "A calculation may also rest on runs that weren't added for it."]}}